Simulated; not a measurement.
{"material": "amorphous Sb₃₆Ge₂₄Te₂₆S₁₄", "family": "infrared chalcogenide glasses", "design": {"base": "Sb", "second": "Te", "second_percent": 26, "third": "S", "third_percent": 14, "fourth": "Ge", "fourth_percent": 24}, "nominal_atomic_percent": {"Ge": 24.0, "S": 14.0, "Sb": 36.0, "Te": 26.0}, "method": "One cell of this glass, which learned potentials quenched from the melt and DFT then relaxed. One cell's values scatter about the glass's. The melts were cooled under a load, which was chosen to bring six trial glasses near their measured densities. So fast a quench leaves more disorder than a real glass has, and the composition may really crystallise or unmix. VASP then calculated the cells in r²SCAN+rVV10 at one k-point, without spin. A learned potential proposes how the ions follow a strain or a field, and directions in which it slides are pinned. That can leave one cell's modulus a fifth too high. The moduli are Voigt's averages, an upper bound. Neighbours are counted within 0.4 Å of the sum of their covalent radii but not across four-membered rings, and their means are over the atoms. The mean bond length averages each kind of bond's median. The formation energy is from the elements' crystals and molecules, with no correction. The electrons' responses are plain r²SCAN's. The spectrum is of independent electrons on a finer mesh, with the empty bands raised by HSE06's shift. Tauc's line is fitted where α is 100,000 to 400,000 per cm. The index is at 1550 nm, from that spectrum alone. The index leaves out the defects' absorption, below the Tauc gap or under 0.25 eV in r²SCAN. A nearly gapless cell's index can be a fifth from the others'.", "check_against_measurements": {"summary": "Against measurements on chalcogenide films and glasses, this method's mean error, and its root-mean-square error in a change, were: density 3% low and 4% (32 cases, and 1 with no value); Young's modulus 14% low and 20% (32 cases); index 7% high and 11% (18 cases); dielectric constant κ 4% high and 24% (8 cases, and 2 with no value); Tauc gap 22% low and 29% (27 cases). Over amorphous materials of all sorts, they were 1% high and 2% for 50 bond lengths, and 1% high and 13% for 53 coordination numbers. Between like materials the Tauc gap did no better than predicting no change. There were too few cases to judge dielectric constant κ. No formation energy or thermal conductivity was compared.", "properties": {"density": {"bar": "met", "least_change_taken_as_resolved": "10%"}, "Young's modulus": {"bar": "missed, with an error in a change of 20%, against a bar of 13% and 44% for predicting no change", "least_change_taken_as_resolved": "22%"}, "refractive index": {"bar": "missed, with an error in a change of 11%, against a bar of 3.5% and 22% for predicting no change", "least_change_taken_as_resolved": "13%"}, "mean bond length": {"bar": "missed, with an error in a change of 2.7% among films, against a bar of 2% and 22% for predicting no change", "least_change_taken_as_resolved": "4%"}, "mean coordination number": {"bar": "missed, with an error in a change of 13% (15% among films), against a bar of 10% and 69% for predicting no change", "least_change_taken_as_resolved": "17%"}}, "failed": {"Tauc gap, between like materials": "an error in a change of 29%, against a bar of 9% and 24% for predicting no change"}}, "atoms_in_the_cell": {"Ge": 24, "S": 14, "Sb": 36, "Te": 26}, "density_g_per_cm3": 5.322, "youngs_modulus_gpa": 25.563, "mean_coordination": 2.86, "mean_bond_length_angstrom": 2.683, "formation_energy_ev_per_atom": 0.007, "static_dielectric_constant": 27.767, "refractive_index": 4.667, "tauc_gap_ev": 0.542, "bulk_modulus_gpa": 18.537, "shear_modulus_gpa": 10.063, "electronic_dielectric_constant": 18.107, "hse06_gap_between_levels_at_gamma_ev": 0.942, "failures": [], "structure_from_the_learned_potential": {"cubic_cell_side_angstrom": 14.443, "positions_angstrom": {"Ge": [[3.875, 6.864, 14.439], [4.746, 7.388, 12.229], [9.931, 9.175, 10.961], [1.78, 0.349, 3.826], [8.243, 0.116, 13.214], [2.897, 10.538, 10.428], [11.493, 0.022, 6.874], [10.317, 1.305, 5.128], [12.102, 9.766, 0.624], [9.057, 8.795, 6.353], [14.31, 6.401, 0.864], [5.644, 3.886, 12.007], [11.978, 11.29, 7.827], [14.023, 9.141, 10.394], [4.268, 3.103, 3.225], [11.904, 12.0, 11.823], [10.866, 3.506, 8.252], [8.554, 2.617, 10.323], [3.218, 8.818, 1.328], [5.0, 9.644, 11.38], [8.82, 11.059, 3.624], [0.438, 7.934, 4.107], [12.642, 13.076, 14.046], [13.408, 13.396, 5.691]], "S": [[3.893, 1.968, 7.185], [10.288, 12.604, 7.227], [6.346, 3.504, 9.714], [7.853, 10.715, 6.503], [1.357, 9.676, 11.798], [9.612, 4.581, 9.78], [14.04, 7.922, 6.185], [14.069, 1.715, 9.263], [3.889, 0.126, 3.061], [14.361, 5.98, 3.158], [12.14, 9.697, 11.944], [6.589, 9.527, 9.765], [12.756, 13.605, 3.531], [13.406, 11.177, 6.103]], "Sb": [[11.682, 1.147, 9.307], [5.675, 2.791, 0.888], [2.933, 13.177, 10.661], [6.41, 0.048, 5.296], [2.105, 4.897, 0.212], [11.251, 5.004, 4.464], [3.193, 0.789, 14.356], [7.789, 2.814, 2.886], [5.366, 8.021, 8.054], [8.392, 7.357, 2.468], [11.446, 7.042, 0.543], [8.855, 8.53, 14.305], [6.009, 2.93, 5.245], [14.368, 2.68, 7.005], [6.292, 11.041, 13.232], [9.839, 4.722, 1.905], [1.071, 7.237, 8.076], [2.375, 3.616, 8.256], [9.278, 3.55, 6.09], [11.905, 2.809, 0.718], [0.456, 1.685, 0.677], [4.807, 12.161, 3.065], [0.284, 13.479, 2.021], [3.128, 8.444, 4.009], [8.649, 0.06, 3.402], [5.484, 10.162, 6.003], [13.684, 10.035, 2.929], [5.717, 13.357, 11.531], [6.931, 12.221, 9.117], [3.951, 11.249, 0.432], [11.324, 6.148, 12.241], [5.312, 1.275, 9.149], [1.841, 12.83, 13.353], [10.458, 8.878, 4.067], [1.386, 4.436, 11.898], [6.09, 5.831, 0.964]], "Te": [[0.676, 9.03, 0.641], [12.385, 2.43, 3.96], [9.702, 11.047, 0.979], [8.106, 2.846, 13.035], [4.732, 5.728, 3.484], [6.497, 14.186, 0.772], [7.125, 6.352, 12.254], [13.459, 12.354, 9.7], [7.77, 0.555, 7.802], [2.406, 9.758, 7.973], [12.826, 5.064, 7.662], [10.974, 8.926, 8.313], [14.043, 0.424, 12.636], [3.225, 1.999, 11.774], [1.339, 14.218, 6.359], [9.39, 11.823, 11.176], [4.509, 12.403, 7.694], [12.096, 3.428, 12.395], [14.012, 6.858, 11.923], [6.581, 9.513, 3.105], [3.432, 5.935, 10.538], [10.586, 0.25, 0.471], [1.649, 2.945, 3.612], [2.984, 5.781, 6.515], [7.708, 6.73, 7.13], [2.387, 11.222, 4.223]]}}, "structure_relaxed_by_dft": {"cubic_cell_side_angstrom": 14.56, "positions_angstrom": {"Ge": [[3.914, 6.795, 0.027], [4.725, 7.369, 12.346], [9.979, 9.297, 10.97], [1.591, 0.751, 3.53], [8.147, 0.166, 13.175], [2.983, 10.574, 10.494], [11.568, 14.514, 6.859], [10.461, 1.371, 5.16], [12.212, 9.873, 0.503], [9.05, 8.919, 6.465], [14.436, 6.296, 0.874], [5.671, 3.825, 12.249], [12.11, 11.32, 7.739], [14.167, 9.233, 10.358], [4.404, 3.417, 3.378], [12.074, 11.941, 11.795], [10.973, 3.463, 8.438], [8.435, 2.468, 10.431], [3.234, 8.762, 1.359], [5.074, 9.63, 11.514], [8.832, 11.176, 3.659], [0.391, 8.134, 4.097], [12.8, 13.02, 14.005], [13.47, 13.509, 5.588]], "S": [[3.745, 2.132, 7.429], [10.389, 12.604, 7.168], [6.271, 3.483, 9.924], [7.754, 10.756, 6.62], [1.287, 9.902, 11.819], [9.512, 4.409, 9.871], [14.0, 7.991, 6.14], [14.175, 1.514, 9.206], [3.659, 0.238, 2.69], [14.456, 6.137, 3.185], [12.235, 9.648, 11.909], [6.717, 9.51, 9.943], [12.685, 13.683, 3.466], [13.585, 11.287, 6.033]], "Sb": [[11.785, 1.001, 9.32], [5.824, 3.106, 1.044], [3.037, 13.207, 10.992], [6.535, 0.108, 5.414], [2.182, 4.813, 0.155], [11.648, 4.976, 4.561], [3.768, 0.587, 0.154], [7.888, 3.067, 3.102], [5.55, 7.953, 8.37], [8.569, 7.301, 3.055], [11.491, 7.107, 0.439], [8.777, 8.386, 0.361], [6.086, 2.969, 5.417], [14.321, 2.832, 7.117], [6.438, 11.111, 13.243], [10.076, 4.998, 2.113], [0.998, 7.445, 7.994], [2.208, 3.822, 8.332], [9.578, 3.662, 6.172], [11.957, 2.627, 0.544], [0.165, 1.6, 0.397], [5.048, 12.203, 3.082], [0.113, 13.668, 1.959], [3.106, 8.605, 4.061], [8.71, 0.257, 3.451], [5.335, 10.095, 6.36], [13.919, 10.173, 2.658], [5.859, 13.502, 11.627], [7.121, 12.526, 9.121], [4.197, 11.189, 0.487], [11.496, 6.147, 12.243], [4.954, 1.399, 9.479], [2.16, 12.819, 13.79], [10.51, 9.038, 4.247], [1.284, 4.537, 11.949], [6.251, 5.987, 1.025]], "Te": [[0.735, 8.901, 0.536], [12.535, 2.351, 3.834], [9.778, 10.993, 1.001], [8.184, 2.879, 13.186], [5.076, 5.965, 3.692], [6.549, 14.232, 0.777], [7.046, 6.228, 12.258], [13.62, 12.291, 9.646], [7.874, 0.583, 7.913], [2.297, 9.985, 7.994], [12.992, 5.09, 8.378], [11.046, 8.981, 8.324], [14.194, 0.242, 12.572], [3.033, 1.955, 11.514], [1.282, 14.504, 6.033], [9.551, 11.992, 11.205], [4.624, 12.533, 7.832], [12.275, 3.426, 12.361], [14.209, 6.944, 12.059], [6.506, 9.731, 3.138], [3.264, 6.085, 10.606], [10.704, 0.047, 0.285], [1.785, 3.349, 3.726], [2.862, 5.909, 6.495], [7.844, 6.772, 7.298], [2.544, 11.414, 4.139]]}}, "run_times": ["melt and quench on a learned NEP in LAMMPS, and an anneal on PET-MAD-S 1.6, 6 runs (100 atoms): 1,140 to 1,250 s each on 4 vCPUs (AMD EPYC).", "r²SCAN+rVV10 relaxation in VASP, 6 runs (100 atoms): 440 to 1,188 s each on 16 vCPUs (AMD EPYC, Intel Xeon).", "r²SCAN response to a field in VASP, 3 runs (100 atoms): 2,547 to 3,935 s each on 16 vCPUs (Intel Xeon).", "r²SCAN+rVV10 force constants in VASP, 2 runs (100 atoms): 681 to 682 s each on 16 vCPUs (AMD EPYC).", "r²SCAN+rVV10 elastic constants in VASP, 6 runs (100 atoms): 782 to 1,989 s each on 16 vCPUs (AMD EPYC, Intel Xeon).", "HSE06 levels in VASP, 4 runs (100 atoms): 129 to 216 s each on 16 vCPUs (AMD EPYC, Intel Xeon).", "r²SCAN optical spectrum in VASP, 4 runs (100 atoms): 460 to 743 s each on 16 vCPUs (AMD EPYC, Intel Xeon).", "r²SCAN response to a field in VASP, with no result: 76 s on 16 vCPUs (Intel Xeon)."]}